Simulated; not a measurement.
{"formula": "SrMg3SiN4", "space_group": "I4_1/a", "property": "relaxed structure and ground state", "method": {"name": "r²SCAN0", "program": "dft", "in_general": "The crystal is relaxed with density functional theory in a plane-wave PAW code, using r²SCAN0, a hybrid of r²SCAN with a quarter of exact exchange, with spin. DFT starts from a learned potential's guess (PET-MAD or PET-OMat) where that lies near the starting structure, and from the starting structure too where the guess goes far. A few collinear magnetic orders are tried wherever a moment survives, and the relaxation keeps the starting symmetry unless such an order lowers it. All this is at 0 K, for perfectly ordered crystals, without zero-point energy, spin–orbit coupling, a Hubbard U or long-range dispersion forces. Here r²SCAN relaxes each crystal first and searches its magnetic orders. r²SCAN0 then relaxes it again on a coarser k-mesh, and its energy is corrected to the usual mesh by the change that r²SCAN shows between the two. In HSE06, where we tested it, that leaves an error of about 2 meV per atom in an insulator, and up to 20 in a metal. Where both functionals give a crystal no moments and a gap of over 0.15 eV, and r²SCAN shows that the coarser mesh displaces its structure, that is corrected in the same way.", "caveats": ["Here k is in the reciprocal axes of the conventional cell. r²SCAN0 is meant for wide gaps. In our tests, those that it put under 5 eV were 0.8 eV too wide on average."]}, "structure": {"origin_choice": 2, "cell": {"a": 11.461, "c": 13.469}, "sites": [["Sr", "16f", 0.2394, 0.0102, 0.3233], ["Mg", "16f", 0.0039, 0.3906, 0.8204], ["Mg", "16f", 0.0217, 0.4105, 0.5603], ["Mg", "16f", 0.0264, 0.4047, 0.0622], ["Si", "16f", 0.0355, 0.427, 0.3066], ["N", "16f", 0.0441, 0.0957, 0.4172], ["N", "16f", 0.0531, 0.077, 0.2002], ["N", "16f", 0.08, 0.0749, 0.6856], ["N", "16f", 0.0933, 0.0864, 0.9482]], "relaxed_in": "r²SCAN0", "starting_structure": "a measured one from the Crystallography Open Database", "before_relaxation": {"space_group": "I4_1/a", "origin_choice": 2, "cell": {"a": 11.495, "c": 13.512}, "sites": [["Sr", "16f", 0.2409, 0.0068, 0.3196], ["Mg", "16f", 0.0063, 0.3931, 0.8193], ["Mg", "16f", 0.0213, 0.4104, 0.5607], ["Mg", "16f", 0.0249, 0.4056, 0.0623], ["Si", "16f", 0.0331, 0.4247, 0.3075], ["N", "16f", 0.0473, 0.0947, 0.4196], ["N", "16f", 0.0554, 0.0783, 0.1985], ["N", "16f", 0.0786, 0.0765, 0.6862], ["N", "16f", 0.0904, 0.0852, 0.9469]]}}, "values": {"volume_Å3_per_atom": 12.29, "density_g_per_cm3": 3.67, "formation_energy_eV_per_atom": -1.197, "band_gap_eV": 4.97, "least_direct_gap_eV": 5.33, "magnetic_order": "none"}, "measured": ["Measured at an unlisted temperature: a = 11.495 Å and c = 13.512 Å (Schmiechen et al., Chemistry of Materials, 2014; COD 4001936). The relaxed volume is 0.9% smaller. In the measured cell, the relaxed fractional coordinates put every atom within 0.07 Å of its measured place."], "notes_on_the_results": {"notes": ["Relaxed SrMg₃SiN₄: space group I4_1/a, 72 atoms in the primitive cell, 12.29 Å³ per atom, 3.67 g/cm³", "Neighbours: Sr has 8 N (7 at 2.63 to 2.94 and 1 at 3.39 Å), 7 Mg at 3.16 to 3.36 Å, 3 Si (1 at 3.19, 1 at 3.20 and 1 at 3.24 Å) and 2 Sr at 3.38 Å [3 more N at 3.69 to 3.79 Å]. Mg1 has 5 N (4 at 2.06 to 2.23 and 1 at 2.79 Å) and 1 Si at 2.74 Å. Mg2 has 4 N at 1.99 to 2.16 Å [MgN₄, with angles of 83 to 124°]. Mg3 has 4 N at 2.05 to 2.22 Å [MgN₄, with angles of 96 to 121°]. Si has 4 N (1 at 1.75, 1 at 1.76 and 2 at 1.77 Å) [SiN₄ tetrahedron, angles 104 to 116°]. N1 has 1 Si at 1.77 Å, 4 Mg (3 at 2.06 to 2.16 and 1 at 2.79 Å) and 2 Sr at 2.75 and 3.39 Å. N2, N3 and N4 have 1 Si at 1.75 to 1.77 Å, 3 Mg at 1.99 to 2.23 Å and 2 Sr at 2.63 to 2.94 Å. The shortest Mg–Mg distance is 2.66 Å and Mg–Si 2.67 Å.", "Formation energy: −1.197 eV per atom, from fcc Sr (space group Fm-3m, ferromagnetic in the lowest state that our search found in r²SCAN0, unlike the real metal), hcp Mg (space group P6_3/mmc), Si (space group Fd-3m) and N₂ molecules.", "Magnetism: no moments.", "r²SCAN had relaxed the crystal to 12.48 Å³ per atom.", "Band gap (r²SCAN0): 4.97 eV, indirect, from a point near k = (0, 0, 0.83) to Γ. The least direct gap is 5.33 eV, at a point near k = (0, 0, 0.17). On this structure r²SCAN's gap is 3.28 eV, and its least direct gap is 3.62 eV. Here k is in the reciprocal axes of the conventional cell. r²SCAN0 is meant for wide gaps. In our tests, those that it put under 5 eV were 0.8 eV too wide on average."]}, "run_times": {"this_calculation": ["The learned potential PET-MAD, first guess at the structure, which DFT may not use (72 atoms): 14 s on 4 vCPUs (AMD EPYC).", "r²SCAN single point, 2 runs (72 atoms): 40 s (4 k-points) and 64 s (16 k-points, spin-polarised) on 4 vCPUs (Intel Xeon).", "r²SCAN single point, 2 runs (72 atoms, 4×4×4 k-mesh): 27 to 38 s each on 16 vCPUs.", "r²SCAN relaxation (72 atoms, 16 k-points, 5 steps): 4 s on one H100 GPU.", "r²SCAN0 relaxation (72 atoms, 4 k-points, 5 steps): 2.4 min on 16 vCPUs (AMD EPYC).", "r²SCAN single point with band energies, 3 runs (72 atoms, 16 k-points): from 16 s (bands at 6 k-points) to 40 s (bands at 30 k-points) on 16 vCPUs, summing to 93 s.", "r²SCAN0 single point with band energies (72 atoms, 2×2×2 k-mesh, bands at 2 k-points): 42 s on 32 vCPUs (AMD EPYC).", "Together these used 1.8 vCPU-hours and 4 s of an H100."]}}